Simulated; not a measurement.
{"reaction": "Li(acnac) → Li + acnac", "what": "Loss of acnac from (4-methylamino-3-penten-2-onato)lithium as a radical, in the gas", "ligands": {"acnac": "4-methylamino-3-penten-2-onato"}, "about": "Each species is calculated as one uncharged molecule in vacuum, in its lowest form found, whatever its form in a real solid, liquid or vapour. Molecules are chosen to fill series, and some have never been made.", "series": ["Loss of acnac from M(acnac) as a radical, in the gas", "Loss of X from LiX as a radical, in the gas"], "method": {"program": "The DFT code, in Gaussian basis sets, with all electrons and scalar relativity (X2C).", "structures": "Shapes, conformers and spins were searched with the learned potential OrbMol-v2. The lowest few of each spin were then relaxed in PBE0-D3(BJ), which also gave the harmonic vibrations. That used x2c-TZVPPall on C and H, and the energies' basis on other atoms.", "energies": "Single points on those structures, each with a search for lower electronic states, in x2c-TZVPPall (quadruple zeta from K on) with added diffuse functions, and with no counterpoise correction. Open shells are unrestricted, and so is a singlet where that lowers it. Each species has the spin that is lowest in ωB97M-V, which is the main method. ωB97M(2) is a double hybrid.", "CCSD(T)": "On restricted Hartree–Fock orbitals, in x2c-TZVPPall, plus MP2's change on going to x2c-QZVPPall with added diffuse functions. Hf to Hg instead have cc-pwCVTZ-PP and cc-pwCVQZ-PP, with core potentials. The valence is correlated, with any shells just under it, and the rest is frozen. It isn't extrapolated to a complete basis.", "thermal_terms": "An ideal gas at 1 bar, of rigid rotors with PBE0-D3(BJ)'s unscaled harmonic vibrations. The entropy of modes under about 100 cm⁻¹ is damped by Grimme's formula. Only one conformer counts, so entropies and free energies of floppy molecules are rough. All the methods share these terms, and the spin–orbit shift.", "charges_and_bond_orders": "Intrinsic charges and spin populations come from the DFT code's own form of intrinsic atomic orbitals, and bond orders are Wiberg–Mayer indices in similar orbitals.", "spin_orbit_coupling": "Only degenerate radicals' first-order lowering is counted, from their PBE0 orbitals, or for a free atom from the DFT code's built-in PBE atom."}, "check_against_measurements": "This reaction counts as unchecked, as the check had too few cases like it. On 36 measured main-group bond enthalpies (nearly all to H, halogens or alkyls, and none of them to Ga or In), ωB97M-V is off by a mean of 10 kJ/mol (3.1%), and passes the marks that were set beforehand.", "check_of_the_search": "Of 139 random reactions that were searched again, with 2.5 times the effort and other random starts, 0 of 263 species and 2 of 32 saddles came out over 4 kJ/mol lower. The largest fall in a barrier was 41 kJ/mol (13%). The reaction enthalpies moved by a mean of 0.1 kJ/mol (0.04%). That leaves out 1 whose repeat hadn't ended.", "products_less_reactants": {"enthalpy_at_298_K_kJ_per_mol": {"ωB97M-V": 437.8, "PBE0-D3(BJ)": 419.0, "r²SCAN-D4": 417.9, "ωB97M(2)": 432.5, "CCSD(T)": 435.7}, "agreement": "The 5 values agree on its sign. They span 20 kJ/mol, or 5% of ωB97M-V's.", "its_parts_kJ_per_mol": {"ωB97M-V electronic energy": 445.8, "spin–orbit shift": 0.0, "PBE0-D3(BJ) zero-point energy": -13.4, "heating to 298 K": 5.4}, "PBE0-D3(BJ)_entropy_at_298_K_J_per_mol_K": 141, "ωB97M-V_Gibbs_energy_at_1_bar_kJ_per_mol": {"298 K": 396, "500 K": 368, "700 K": 341}, "D3(BJ)_dispersion's_part_of_PBE0's_value_kJ_per_mol": 4.8}, "the_broken_bond_in_PBE0-D3(BJ)": {"ligand": "acnac", "binds": "by 2 of its 2 possible donor atoms", "distances_Å": {"Li–N": 1.873, "Li–O": 1.746}, "sum_of_those_bonds'_orders": 0.29, "ligand's_intrinsic_charge_e": -0.86, "ligand's_Bader_charge_e": -0.9, "electronic_energy_to_part_the_unrelaxed_fragments_kJ_per_mol": 475, "their_relaxation_afterwards_kJ_per_mol": {"the rest": 0, "the ligand": -49}}, "ceilings_on_the_rate": {"method": "A rough ceiling, as no path was searched: the equilibrium constant, times the rate at which the two products would rejoin if every collision of hard spheres 5 Å across did so, and at most kT/h. A barrier to rejoining, a change of spin or the need to line up makes the real rate lower, perhaps by powers of ten. It's the forward rate alone, in the high-pressure limit, so a small molecule at a reactor's pressure can be far slower, and a surface far faster. The rates aren't checked against measurements, and an error of 10 kJ/mol changes one 8-fold at 300 °C. The methods share their entropies, whose error can be tenfold too, and isn't in the spread.", "200 °C": {"log10_of_the_rate_per_s": {"ωB97M-V": -30.9, "PBE0-D3(BJ)": -28.8, "r²SCAN-D4": -28.7, "ωB97M(2)": -30.3, "CCSD(T)": -30.7}, "spread_across_methods_in_powers_of_ten": 2.2, "in_ωB97M-V": {"set_by": "the products' parting", "ΔH_kJ_per_mol": 439, "log10_of_the_prefactor_of_exp(−ΔH/RT)_per_s": 17.5}}, "300 °C": {"log10_of_the_rate_per_s": {"ωB97M-V": -22.5, "PBE0-D3(BJ)": -20.8, "r²SCAN-D4": -20.7, "ωB97M(2)": -22.1, "CCSD(T)": -22.4}, "spread_across_methods_in_powers_of_ten": 1.8, "in_ωB97M-V": {"set_by": "the products' parting", "ΔH_kJ_per_mol": 439, "log10_of_the_prefactor_of_exp(−ΔH/RT)_per_s": 17.5}}, "400 °C": {"log10_of_the_rate_per_s": {"ωB97M-V": -16.7, "PBE0-D3(BJ)": -15.2, "r²SCAN-D4": -15.1, "ωB97M(2)": -16.3, "CCSD(T)": -16.5}, "spread_across_methods_in_powers_of_ten": 1.5, "in_ωB97M-V": {"set_by": "the products' parting", "ΔH_kJ_per_mol": 439, "log10_of_the_prefactor_of_exp(−ΔH/RT)_per_s": 17.4}}}, "species": [{"species": "Li(acnac)", "name": "(4-methylamino-3-penten-2-onato)lithium", "formula": "C6H10LiNO", "spin": "singlet", "starts_relaxed": {"by the learned potential": 24, "by DFT, until clearly higher": 1}, "in_PBE0-D3(BJ)": {"bonds_to_the_centre": [{"ligand": "acnac", "count": 1, "binds": "by 2 of its 2 possible donor atoms", "distances_Å": {"Li–N": 1.873, "Li–O": 1.746}, "sum_of_those_bonds'_orders": 0.29, "ligand's_intrinsic_charge_e": -0.86}], "angles_degrees": {"N–Li–O": [108]}, "centre's_charge_e": {"intrinsic": 0.86, "Bader": 0.9}, "dipole_moment_D": 2.73, "highest_filled_level_eV": -5.41, "orbital_gap_eV": 4.97, "zero_point_energy_kJ_per_mol": 404.5, "entropy_at_298_K_J_per_mol_K": 403, "strongest_harmonic_infrared_bands_[cm⁻¹,km/mol]": [[1434, 165], [1463, 124], [1537, 429], [1565, 476], [1635, 308]], "atoms_Å": "Li 0.000 0.000 0.000; C -3.786 1.301 1.072; C -2.373 0.783 1.034; N -1.751 0.656 -0.116; C -2.459 1.026 -1.319; C -1.800 0.459 2.291; C -0.524 -0.036 2.552; C -0.141 -0.308 3.982; O 0.368 -0.286 1.682; H -4.450 0.660 0.487; H -4.163 1.350 2.090; H -3.845 2.300 0.632; H -3.369 0.434 -1.480; H -2.757 2.082 -1.333; H -1.816 0.865 -2.187; H -2.436 0.616 3.151; H 0.138 -1.359 4.084; H -0.938 -0.078 4.687; H 0.744 0.282 4.233"}}, {"species": "Li", "name": "lithium atom", "formula": "Li", "spin": "doublet", "⟨S²⟩_in_ωB97M-V": 0.75, "in_PBE0-D3(BJ)": {"centre's_intrinsic_spin_population": 1.0, "dipole_moment_D": 0.0, "highest_filled_level_eV": -3.81, "orbital_gap_eV": 3.04, "zero_point_energy_kJ_per_mol": 0.0, "entropy_at_298_K_J_per_mol_K": 139, "atoms_Å": "Li 0.000 0.000 0.000"}}, {"species": "acnac", "name": "the neutral radical of the 4-methylamino-3-penten-2-onato ligand", "formula": "C6H10NO", "smiles": "C[N]C(C)=CC(C)=O", "spin": "doublet", "⟨S²⟩_in_ωB97M-V": 0.788}], "run_times": ["search over shapes, conformers and spins, with the learned potential OrbMol-v2, 2 runs (18 to 19 atoms): 53 to 67 s each on 4 vCPUs (AMD EPYC, Intel Xeon).", "PBE0-D3(BJ) relaxations and vibrations, in the DFT code, 2 runs (18 to 19 atoms): 93 to 130 s each on 8 vCPUs (AMD EPYC).", "single points in four functionals, with PBE0's charges and bond orders, in the DFT code, 2 runs (18 to 19 atoms): 47 to 98 s each on 8 vCPUs (AMD EPYC).", "PBE0-D3(BJ) relaxations and vibrations, in the DFT code (1 atoms): 8 s on 4 vCPUs (AMD EPYC).", "single points in four functionals, with PBE0's charges and bond orders, in the DFT code (1 atoms): 13 s on 4 vCPUs (AMD EPYC).", "CCSD(T) in a triple-zeta basis, and MP2 in a quadruple-zeta one, in the DFT code (19 atoms): 309 s on 16 vCPUs (AMD EPYC).", "CCSD(T) in a triple-zeta basis, and MP2 in a quadruple-zeta one, in the DFT code (1 atoms): 5 s on 4 vCPUs (AMD EPYC).", "CCSD(T) in a triple-zeta basis, and MP2 in a quadruple-zeta one, in the DFT code, in which at least one calculation stopped for want of memory (18 atoms): 170 s on 16 vCPUs (AMD EPYC).", "CCSD(T) in a triple-zeta basis, and MP2 in a quadruple-zeta one, in the DFT code (18 atoms): 730 s on 32 vCPUs (AMD EPYC).", "PBE0-D3(BJ) single points of the two unrelaxed fragments, in the DFT code (18 atoms): 18 s on 4 vCPUs (AMD EPYC)."]}